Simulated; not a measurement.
{"formula": "Sr3BiN", "space_group": "P6_3/mmc", "property": "large polarons", "method": {"name": "r²SCAN+rVV10, by Fröhlich's model and Feynman's solution of it, from the band masses, the Born charges and the vibrations at Γ, with the response to a field in r²SCAN", "program": "dft", "known_error": "In our tests on six simple semiconductors and halides, the electrons' coupling lay within 20% of the value that follows from measurements in five (listed by Devreese, arXiv:cond-mat/0004497) and was half of it in CuCl (whose measured phonon we took from memory), and holes, edges of d or f bands and compounds of Pb, Bi or Po weren't tested."}, "notes": ["Spin–orbit coupling is left out. Where an edge is made of the levels of Bi, other than s levels, it can change that carrier's mass severalfold, and the other values change with the mass.", "Masses are in electron masses, at the polar phonons' energy from each band edge, and α is the Fröhlich coupling. The model leaves out short-range forces, which can trap a carrier whatever its α.", "The remaining notes are on the crystal's structure and ground state.", "Without spin–orbit coupling, the gap in r²SCAN+rVV10 of a compound of Pb, Bi or Po can be far wider than the real one, as it is in PbTe and Bi₂Te₃.", "With spin–orbit coupling a gap in r²SCAN+rVV10 is usually too narrow, so it needn't be nearer the real one than the gap without."], "caution": "Some of these results are doubtful; see the notes after them.", "structure": {"cell": {"a": 7.279, "c": 6.34}, "sites": [["Sr", "6h", 0.8455, 0.691, 0.25], ["Bi", "2c", "1/3", "2/3", 0.25], ["N", "2a", 0, 0, 0]], "relaxed_in": "r²SCAN+rVV10", "starting_structure": "a calculated one from the Alexandria database"}, "values": {"electron_frohlich_coupling": 0.541, "electron_polaron_binding_meV": 13, "electron_polaron_mass_m_e": 0.11, "hole_frohlich_coupling": 0.767, "hole_polaron_binding_meV": 18, "hole_polaron_mass_m_e": 0.21, "mean_longitudinal_polar_phonon_meV": 23}, "ground_state": {"method": "r²SCAN+rVV10", "program": "dft", "energy_above_hull_meV_per_atom": 19, "magnetic_order": "none"}, "notes_on_the_results": {"notes": ["ε∞ is 9.14 and ε₀ is 22.8, and 1/ε∞ − 1/ε₀, as a mean over directions, is 0.0639. The longitudinal polar modes that screen most lie between 8 and 56 meV. One mean stands for them only roughly.", "Electrons, at Γ: the conductivity mass is 0.10, and α uses ⟨√m⟩² = 0.10. Summed over the polar modes, α is 0.54, and with a mean phonon of 23 meV the length √(ħ/2mω) is 39.6 Å. The polaron is bound by 12.6 meV, and its mass is 0.11.", "Holes, at Γ: the conductivity mass is 0.17, and α uses ⟨√m⟩² = 0.22. Summed over the polar modes, α is 0.77, and with a mean phonon of 23 meV the length √(ħ/2mω) is 27.3 Å. The polaron is bound by 18.1 meV, and its mass is 0.21. With the band's anisotropy, the coupling is taken to add to the polaron's mass as α = 1.07 would in a round band. By direction and band, the masses run from about 0.073 to 0.45 or more, so one mass stands for them only roughly.", "With so narrow a calculated gap, ε∞ and a light band's mass can be far off, and the polarons' values with them.", "The remaining notes are on the crystal's structure and ground state.", "The crystal lies 19 meV per atom above another structure of this formula, one from the Materials Project in space group Pm-3m."]}, "run_times": {"this_property": ["r²SCAN+rVV10 finite-difference Γ-point phonons with their ground state (10 atoms, 150 k-points): 86 s on 16 vCPUs (Intel Xeon).", "r²SCAN DFPT permittivity and Born charges with their ground state (10 atoms, 150 k-points, further k-points of its own for the field's response): 84 s on 16 vCPUs (AMD EPYC).", "r²SCAN+rVV10 single point with band energies (10 atoms, 5×5×5 k-mesh, bands at 42 k-points): 9 s on 16 vCPUs (Intel Xeon).", "Together these used 48 vCPU-minutes."]}}